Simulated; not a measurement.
{"fragment": "Si(CH3)3(OH)", "formula": "SiC3H10O", "face": "Mo(110)", "about": "Part of a network of reactions for the thermal atomic layer deposition of Mo on itself. The slab was cut from the crystal at rev-vdW-DF2's lattice (a = 3.149 Å), and is 6.7 Å thick, with its lowest 50% of atoms held. In rev-vdW-DF2's tests of this slab with Cl, CO and an adatom, a finer k-mesh than the energies' moved an energy of adsorption by up to 0.03 eV (1.5%), a wider cell (where the site was the same) by 0.02 eV (0.8%), and more held layers by 0.02 eV (0.9%), where the percentages are of those energies' mean size. ", "method": "Plane-wave PAW DFT. rev-vdW-DF2 made the structures and vibrations, from starts that learned potentials proposed, and r²SCAN+rVV10, optB88-vdW and RPBE are single points on those structures. optB88-vdW is close kin to rev-vdW-DF2, so their agreement shows little, and RPBE has no dispersion, so it binds large fragments too weakly. A star marks what is adsorbed. Each fragment is alone in its cell on a clean face, where a film that grows is crowded and rough. Energies are electronic, with no zero-point energy unless they say so. The slab is Mo64, with its lowest 32 atoms held, in a cell of 1.12 nm² by 25 Å, with a dipole correction. Its k-mesh is 2×2 shifted for structures and 3×3 for energies, which are extrapolated from a Gaussian smearing of 0.2 eV. Each energy had a search for lower electronic states. rev-vdW-DF2's also tested for a magnet, and the other methods have spin only where it found one. Free molecules and solids were relaxed in rev-vdW-DF2 too, in cells and meshes of their own, and each method has one cutoff for them and the slab. Atoms count as bonded within 1.22 times the sum of their covalent radii plus 0.1 Å, and hollows of different stacking aren't told apart. Wavenumbers are with the slab held still, so by the reduced mass the stretch of a bond to one of its atoms is too low, by up to about half where that atom is much the lighter.", "search": "The learned potential PET-MAD relaxed 112 starts, which were made by bringing the free molecule down onto the face, so a form that lies behind a barrier isn't among them. It then tried 96 changes to the lowest. Another learned potential relaxed 144 more starts. DFT relaxed 5 of the proposed structures.", "known_errors": ["Against 9 binding energies of H, O and small molecules on Ru, Rh and Ir, derived from measurements, the mean absolute error was 0.33 eV (29% of the mean size) in rev-vdW-DF2, 0.49 (43%) in r²SCAN+rVV10, 0.33 (29%) in optB88-vdW and 0.29 (25%) in RPBE. In rev-vdW-DF2, all of them were too strong. RPBE's error is mostly that of NH₃ and two alkanes, which it binds too weakly or not at all. In rev-vdW-DF2, 7 differences between them of over 0.2 eV (0.61 on average) were 25% off, and 100% had the right sign. So rev-vdW-DF2 missed our pass mark (0.2 eV and 25%, with differences under 50% off and 85% right in sign). Trends between faces are barely tested. No measured case had a halogen, a precursor or a large ligand, or was on Mo or a compound.", "A random 75 early fragments were searched again, about three times as hard and from another seed. In rev-vdW-DF2 that found a state over 0.1 eV lower (3% of a mean formation energy) in 6 of them, by at most 0.8 eV. The larger ones among them had had about 50 to 65 starts on PET-MAD, where later ones have 112."], "adsorption_energy_eV": {"reaction": "Si(CH3)3(OH)(g) → Si(CH3)3(OH)*", "rev-vdW-DF2": -1.01, "r²SCAN+rVV10": -1.15, "optB88-vdW": -1.09, "RPBE": -0.13, "range": "1.02 eV, 121% of their mean size (0.14 eV without RPBE)", "signs": "agree"}, "formation_energy_eV": {"reaction": "3 CH4(g) + SiH4(g) + H2O(g) → Si(CH3)3(OH)* + 4 H2(g)", "rev-vdW-DF2": -1.16, "r²SCAN+rVV10": -1.32, "optB88-vdW": -1.3, "RPBE": 0.18, "range": "1.50 eV, 152% of their mean size (0.16 eV without RPBE)", "signs": "differ, but only by RPBE's"}, "desorption": {"about": "Whole, by detailed balance with an ideal gas, assuming that every collision sticks with no barrier, on 15 sites a nm². It may react sooner. The adsorbate's atoms vibrate harmonically on a rigid slab, with imaginary modes and those under 50 cm⁻¹ raised to that, which understates the entropy of what is loosely bound.", "°C": [200, 300, 400], "rev-vdW-DF2_zero_point_change_on_adsorbing_eV": 0.01, "free_energy_of_adsorption_at_10_Pa_eV": {"rev-vdW-DF2": [0.24, 0.49, 0.74], "r²SCAN+rVV10": [0.1, 0.35, 0.59], "optB88-vdW": [0.16, 0.41, 0.66]}, "log10_rate_constant_per_s": {"rev-vdW-DF2": [6.5, 8.2, 9.4], "r²SCAN+rVV10": [4.9, 6.9, 8.3], "optB88-vdW": [5.6, 7.5, 8.8], "range": [1.6, 1.3, 1.1]}, "unbound_at_this_structure_or_too_weakly_bound_for_a_rate_in": ["RPBE"]}, "in_rev-vdW-DF2": {"bonded": "O to 1 Mo", "bonds_to_the_slab_Å": {"O14–Mo(s)": [2.23]}, "own_bonds_Å": {"C1–Si5": 1.87, "Si5–C6": 1.86, "Si5–C10": 1.86, "Si5–O14": 1.73}, "bader_charge_e": -0.05, "bader_charges_e": {"C1": -0.73, "Si5": 2.89, "C6": -0.76, "C10": -0.76, "O14": -1.4}, "work_function_eV": {"clean": 4.84, "with_it": 3.86}, "d_band_centre_of_the_bonded_atoms_when_clean_eV": -0.21, "largest_move_of_a_slab_atom_Å": 0.12, "wavenumbers_cm-1": "12i 26 35 69 90 126 139 152 155 172 202 206 239 263 333 598 663 676 681 702 736 744 829 832 844 954 1242 1244 1252 1387 1393 1397 1399 1412 1416 2907 2909 2940 2981 2982 3008 3010 3014 3015 3494", "poses_and_their_eV_above_it_on_the_structures_mesh": [["O to 1 Mo", 0.0], ["O to 2 Mo", 0.0]], "structure_Å": "C1 0.00 0.00 5.15; H2 0.29 0.39 6.14; H3 -1.10 0.01 5.09; H4 0.34 -1.05 5.09; Si5 0.76 1.04 3.79; C6 2.62 0.96 3.80; H7 3.03 1.39 4.73; H8 3.05 1.53 2.95; H9 2.98 -0.08 3.72; C10 0.12 2.79 3.79; H11 0.53 3.37 2.95; H12 0.41 3.30 4.72; H13 -0.98 2.81 3.71; O14 0.22 0.30 2.33; H15 -0.34 -0.50 2.43; Mo(s) 0.35 0.47 0.12"}, "run_times": ["a search for a fragment's poses with the learned potential PET-MAD (79 atoms): 451 s on 16 vCPUs (AMD EPYC).", "relaxations with a learned potential, and not DFT (79 atoms): 17 s on one shared H100.", "rev-vdW-DF2 relaxation of a slab, 6 runs (64 to 79 atoms): 29 to 748 s each on 16 vCPUs (AMD EPYC, Intel Xeon).", "rev-vdW-DF2 single point on a slab, with a search for lower electronic states, 3 runs (64 to 79 atoms): 20 to 330 s each on 16 vCPUs (AMD EPYC).", "r²SCAN+rVV10 single point on a slab, with a search for lower electronic states, 2 runs (64 to 79 atoms): 166 to 172 s each on 16 vCPUs (AMD EPYC).", "optB88-vdW single point on a slab, with a search for lower electronic states, 2 runs (64 to 79 atoms): 41 to 106 s each on 16 vCPUs (AMD EPYC).", "RPBE single point on a slab, with a search for lower electronic states, 2 runs (64 to 79 atoms): 45 to 231 s each on 16 vCPUs (AMD EPYC, Intel Xeon).", "rev-vdW-DF2 force constants of an adsorbate by finite differences in the DFT code, 3 runs (79 atoms): 514 to 1,352 s each on 16 vCPUs (AMD EPYC, Intel Xeon)."]}